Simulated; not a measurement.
{"formula": "Eu2Be2GeO7", "space_group": "P-42_1m", "property": "relaxed structure and formation energy", "method": {"name": "r²SCAN", "program": "dft", "known_error": "On oxides and halides in our tests, it missed measured formation enthalpies by 0.07 eV per atom and volumes by 1% on average. Its competing phases and elements may have used any of our builds. Put on one zero, their energies agreed within 0.13 meV per atom in nine of ten, but about one magnetic run in fifty ended in another state."}, "notes": ["A learned potential took the relaxation's first steps, and DFT finished it. No distortion of lower symmetry was looked for, except any that an order of spins or orbitals brings, so the crystal may be unstable against one.", "The hull is built from a list of measured and predicted phases of these elements, in the same method. Most of those were relaxed by a learned potential and then loosely by DFT, which in a few left the potential's cell as it was.", "A label such as O1 counts that element's sites, in the structure's order.", "Our list of phases has no other structure of this formula, so none was compared.", "r²SCAN puts Eu's filled 4f levels too high, which narrows the gap of a compound of divalent Eu or closes it, and its volume can be 5% too small. It also binds trivalent Eu too weakly, by about 0.6 eV for each Eu atom beyond its usual error, in our test against measurement.", "Beside the open 4f shell of trivalent Ce, Eu or Yb, the gap in r²SCAN usually opens at the 4f levels, and was 4 to 8 times too narrow in our tests on five oxides.", "r²SCAN can choose the wrong magnetic order, or give one to a crystal that really has none."], "caution": "Some of these results are doubtful; see the notes after them.", "structure": {"cell": {"a": 7.495, "c": 4.851}, "sites": [["Eu", "4e", 0.1599, 0.6599, 0.4999], ["Be", "4e", 0.3651, 0.8651, 0.0446], ["Ge", "2a", 0, 0, 0], ["O", "2c", 0, 0.5, 0.8225], ["O", "4e", 0.3578, 0.8578, 0.7187], ["O", "8f", 0.0785, 0.173, 0.7918]], "relaxed_in": "r²SCAN", "before_relaxation": {"source": "a guess, made by putting other elements into another crystal's structure, and relaxing or resizing it with learned potentials", "space_group": "P-42_1m", "cell": {"a": 7.496, "c": 4.863}, "sites": [["Eu", "4e", 0.1597, 0.6597, 0.4998], ["Be", "4e", 0.3647, 0.8647, 0.0446], ["Ge", "2a", 0, 0, 0], ["O", "2c", 0, 0.5, 0.8253], ["O", "4e", 0.3579, 0.8579, 0.7177], ["O", "8f", 0.0797, 0.1725, 0.7915]]}}, "values": {"formation_energy_eV_per_atom": -2.822, "energy_above_hull_meV_per_atom": 0, "cohesive_energy_eV_per_atom": 5.8, "band_gap_eV": 0.67, "gap_is_direct": false, "least_direct_gap_eV": 0.69, "density_g_per_cm3": 6.17, "volume_Å3_per_atom": 11.35, "magnetic_order": "antiferromagnetic", "kind_of_order_is_decided_in_this_method": false, "net_moment_μB_per_formula_unit": 0.0, "dimensions_of_bonding": 3, "is_polar": false, "nearest_neighbours_Å": {"Be–O": 1.57, "Ge–O": 1.75, "Eu–O": 2.31}, "neighbours": {"Eu": "8 O at 2.31 to 2.60 Å", "Be": "4 O (1 at 1.57, 1 at 1.58 and 2 at 1.70 Å) [BeO₄ tetrahedron, angles 101 to 117°]", "Ge": "4 O at 1.75 Å [GeO₄ tetrahedron]", "O1": "2 Be at 1.57 Å (131° apart) and 2 Eu at 2.31 Å", "O2": "1 Be at 1.58 Å and 3 Eu (1 at 2.35 and 2 at 2.50 Å)", "O3": "1 Be at 1.70 Å, 1 Ge at 1.75 Å and 2 Eu at 2.42 and 2.60 Å"}, "shortest_distances_of_other_pairs_Å": {"Be–Be": 2.86, "Be–Ge": 2.93, "Eu–Be": 3.1, "Eu–Eu": 3.39, "Eu–Ge": 3.72}, "lowest_mixture_of_other_formulas": [{"formula": "Eu2GeO5", "space_group": "Pnma", "share_of_atoms": 0.667, "formation_energy_eV_per_atom": -2.73, "structure_is_by_analogy": true}, {"formula": "BeO", "space_group": "P6_3mc", "share_of_atoms": 0.333, "formation_energy_eV_per_atom": -2.978, "structure_is_from": "the Materials Project"}], "energy_above_that_mixture_meV_per_atom": -9}, "notes_on_the_results": {"notes": ["Through its 8 O, Eu shares a face with 1 Eu, edges with 4 Eu and 3 Be, and corners with 3 Be and 4 Ge. Through its 4 O, Be shares edges with 3 Eu, and corners with 3 Eu, 1 Be (Be–O–Be 131°) and 2 Ge. Through its 4 O, Ge shares corners with 8 Eu and 4 Be.", "The formation energy is relative to distorted bcc Eu (antiferromagnetic in r²SCAN), hcp Be, diamond Ge and O₂ molecules.", "The relaxed crystal is itself among the listed phases, one built by analogy with a form of Sm₂Be₂GeO₇.", "Its Eu has a moment of about 6 μB, which marks it as trivalent, or nearly so. The real trivalent ion has no moment in its ground state, since its orbital moment, which is left out here, cancels its spin. r²SCAN also puts its one empty majority-spin 4f level at or just above the Fermi level, which closes any real gap or makes it far too narrow.", "The magnetic order is undecided, since the lowest states are too close to rank with confidence.", "The gap depends on the order: in r²SCAN and on the same k-points, another state, with a net moment of 6.0 μB per formula unit, has a gap that is 0.06 eV narrower.", "In its magnetic order, a distortion shifts atoms by up to 0.01 Å, which is averaged out in the structure that is given.", "The band gap is indirect, from Γ to Z. The least direct gap lies at Γ."]}, "run_times": {"relaxation_and_ground_state": ["The learned potential PET-OMat, first guess at the structure, which DFT may not use (24 atoms): 8 s on 4 vCPUs (Intel Xeon).", "r²SCAN single point, 3 runs (24 atoms, spin-polarised): from 28 s (64 k-points, light settings) to 33 s (45 k-points) on 4 vCPUs (Intel Xeon), summing to 90 s.", "r²SCAN single point, 17 runs (spin-polarised): from 11 s (48 atoms, 36 k-points, light settings) to 1.8 min (96 atoms, 40 k-points) on 16 vCPUs, summing to 11 min.", "r²SCAN relaxation, 4 runs (spin-polarised): from 20 s (24 atoms, 72 k-points, 6 steps) to 4.0 min (24 atoms, 72 k-points, 11 steps) on 16 vCPUs (Intel Xeon), summing to 7.5 min.", "r²SCAN single point with band energies, 2 runs (24 atoms, 160 k-points, spin-polarised): 62 s (bands at 30 k-points) and 1.7 min (bands at 160 k-points) on 16 vCPUs (Intel Xeon).", "Together these used 5.8 vCPU-hours."]}}